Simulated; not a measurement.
{"subject": "MgZnO₂ with Si on 3.12% of the Mg sites (6.6×10²⁰ cm⁻³)", "series": ["Dopants on 3.12% of the Mg sites of MgZnO₂ (6.6×10²⁰ cm⁻³)", "Si on Mg in MgZnO₂"], "host": {"name": "MgZnO₂", "space_group": "Pmc2_1", "conventional_vectors_ang": {"a": [-3.265, 0.0, 0.0], "b": [0.0, 5.614, 0.0], "c": [0.0, 0.0, -5.153]}, "about": "Its lattice was relaxed beforehand in our DFT code, with r²SCAN. It's an ordered model of an alloy whose real crystals are usually disordered.", "conduction_edge_at": "Γ", "valence_edge_at": "Γ"}, "cell": {"about": "One neutral dopant in a periodic cell with the undoped lattice, so the dopants form an ordered array, all of them substitutional, with no pairs, clusters or compensating defects. It doesn't show whether so much can be dissolved, or how much of it would be active in a real sample. In particular, one neutral dopant can't form a negative DX centre by taking another's electron.", "formula": "Mg31Zn32O64Si", "nearest_dopants_apart_ang": 12.2, "vectors_ang": [[6.529, 0.0, 10.305], [6.529, 0.0, -10.305], [6.529, 11.228, 0.0]]}, "structure": {"method": "r²SCAN in VASP 6.6.1 (our patched build), on a k-mesh of 3×3×3, through Γ, with our own optimiser. PBEsol first relaxed 6 starts with no symmetry in a cell of 64 atoms: the dopant on its site, with its neighbours moved out or in, with a bond broken in either of two ways, and shaken. r²SCAN then relaxed the lowest few there, each with the symmetry that it nearly had, and the best once more with no symmetry and a bond stretched. That search was repeated in a cell of 32 atoms, where free electrons cost more, and its best form, if new, was tried too. The lowest, and up to five others that might be lower at this concentration, were then relaxed in this cell. A form with less symmetry is taken only if it's lower by about 0.03 eV. In r²SCAN, a dopant whose valence differs from the replaced atom's began with a moment, and unless one is given lost it, or was lower without it. A hybrid's own relaxation, which wasn't run, might trap a carrier that this leaves free.", "known_error": "The search can miss a lower form for a dopant with two or more spare electrons. ", "site": "Mg site, beside 4 O", "point_group": "m", "keeps_the_site's_symmetry": true, "dopant's_move_ang": 0.04, "bonds_ang": ["O 1.664", "O 1.664", "O 1.665", "O 1.666"], "the_replaced_atom's_bonds_ang": ["O 1.957", "O 1.957", "O 1.967", "O 1.973"], "atoms_near_the_dopant_ang": ["Si 0.000 0.000 0.000", "O 1.380 0.777 0.512", "O -1.380 0.777 0.512", "O 0.000 -1.564 0.571", "O 0.000 -0.040 -1.665", "Mg 0.000 -1.901 -2.543", "Mg 0.000 -1.858 2.618", "Zn -1.685 0.969 -2.575", "Zn 1.685 0.969 -2.575", "Mg 3.242 0.008 0.015", "Mg -3.242 0.008 0.015", "O 0.000 -0.014 3.246", "Zn 1.608 0.938 2.685", "Zn -1.608 0.938 2.685", "Zn 1.608 2.869 0.003", "Zn -1.608 2.869 0.003", "Zn -1.706 -2.815 -0.005", "Zn 1.706 -2.815 -0.005", "O 1.632 -2.776 -1.964", "O -1.632 -2.776 -1.964", "O 3.248 -0.020 -1.944", "O -3.248 -0.020 -1.944", "O -3.262 -1.836 0.639", "O 3.262 -1.836 0.640", "O -1.624 2.819 -1.965", "O 1.624 2.819 -1.965", "O 0.000 3.777 0.639"]}, "lattice_strain": {"method": "r²SCAN in VASP 6.6.1 (our patched build): the doped cell's stress, less the undoped cell's and corrected for the plane waves' cutoff and the forces left on its atoms, over the host's stiffness. This is the strain that would free the cell, to first order, averaged over the dopant's orientations. It includes the free carriers' own effect. The bands below are at the undoped lattice, and the gap's further change is the undoped host's under this strain, in r²SCAN.", "known_error": "Against measured lattices, for 17 dopants in Si, Ge, diamond, GaAs, GaSb and two oxides, the median error in the strain over the dopants' density was 0.25 Å³, or 9%, with every sign right, which passed our check. In those oxides, Nb's in SrTiO₃ was 1% too large, and Sn's in In₂O₃ 37% too small. It has no layered host.", "mean_linear_strain_percent": 0.121, "by_axis_percent": {"along a": 0.0, "along b": 0.1, "along c": 0.264}, "linear_strain_over_the_dopants'_density_ang3": 1.84, "gap's_further_change_eV": -0.016}, "bands": {"method": "Each method is a self-consistent run in VASP 6.6.1 (our patched build) on the structure above, with a Gaussian smearing of 0.08 eV and no spin–orbit coupling. Our own script unfolds its orbitals by projecting them on the host's Bloch states. A doped cell's band edge is where most of the weight of the host's edge state has gone, so the dopant's own states may lie in the gap beyond it. Where the dopant splits degenerate states, an edge or valley is the mean of those that fold onto one k-point of the cell. Changes are from the same cell with no dopant, and an edge's own shift is against the mean potential at the cores of the host's atoms beyond the dopant's neighbours. A share on an atom is that of the weight within all the atoms' spheres. Carriers count as free where over half of their orbital (or 35%, if that gives a whole number of them) lies on the host's few states nearest the edge, or nearly all on its nearest dozen, and the edge itself holds some. Two filled orbitals that share one such state evenly count as one. The plane waves reach 430 eV, with the PAW files Mg_GW, O_GW, Si_GW and Zn_GW. The undoped host's Fermi surface for that many carriers comes from fine k-meshes of its primitive cell, in the same method, at 0 K, and gives the rigid bands' values. The unfolded band's shift and slope at one pair of k-points then give the values with the dopant, and those with the same carriers in a uniform background in its place. Those points lie away from the array's Bragg planes, on HSE06's surface for the nearest of 0.5, 1, 2 or 3 carriers in the cell. An ordered array also slows an orbital just by mixing in the host's states that it folds nearby, as a random alloy wouldn't. So the slope is divided by that which the same mixture of up to 14 of the nearest would have in the rigid bands. The Fermi level and the edges keep the array's repulsion between those states, except among nearly level ones, whose mean is taken. The optical mass is ne²/ε₀ωp², with ωp unscreened, so a measured plasma edge lies lower by about √ε∞. It has no enhancement by phonons. None of these functionals has the carriers' dynamical screening, which narrows a real doped crystal's gap, and only the hybrid has part of their exchange. The absorption edge is the lowest vertical transition that the carriers don't block, whether or not it's allowed, with no excitons or band tails. The band that holds no carriers is taken to shift as its edge does. The array folds host states near the conduction edge onto each other, and the dopant's self-consistent potential mixes them. The scattering potential is the root-mean-square matrix element between those that first become nearly level, about 0.78 eV from the edge and 0.56 Å⁻¹ apart, times the cell's volume. Where a second band is nearly level at the same wavevector, the mean includes the element with it too, which may be zero by symmetry. In the Born approximation the rate of scattering between them goes as its square. It isn't a mobility, and says nothing of scattering between other states. It's left out where the dopant mixes them strongly with further levels.", "known_error": "The masses missed our check against measured plasma energies: for 10 pairs of host and dopant, HSE06's median error was 32%, and the meta-GGAs' 19 to 34%. In HSE06, Mo in In₂O₃ got no mass, and counts as a miss. P in Ge was within 1%, Sn in In₂O₃ about 10% too light, C in GaAs 45% too heavy, and Nb in SrTiO₃ 65% too light. Two labs' masses for Al in ZnO themselves differ by a factor of 1.8. The rise of the absorption edge, or of the Fermi level over the valence edge, missed our check: for 10 donors in oxides and GaN, HSE06's was always above the measured one, by a median of 0.24 eV, or 82%, and the meta-GGAs' by 0.23 to 0.29 eV. It had the right order in 39 of the 41 pairs of one lab's samples that differ by over 0.05 eV. The gap's narrowing by carriers missed our check: for Si in β-Ga₂O₃ and Zn in GaAs, HSE06 gave only about 12% of that inferred from measurements, and the meta-GGAs about 5%. In our tests on F in ZnO and Al in Si, a cutoff of 620 eV with finer grids moved the meta-GGAs' change of gap, Fermi level and mass by at most 1%. For Al in 54 atoms of Si, a finer k-mesh moved HSE06's by 3%, 1% and under 1%. The array's shape matters. For 147 dopants in two shapes of cell, scaled to one concentration, r²SCAN's change of gap differed by a median of 0.012 eV (28% of it), and for one in ten by over 0.04 eV, or more than its own size. Between two shapes of cell, for 120 donors and acceptors in r²SCAN, the dopant's effect on the Fermi level differed by a median of 0.006 eV (2% of its depth), and for one in ten by over 0.04 eV (9%). Its effect on the mass differed by under 4% of the mass for nine in ten.", "r²SCAN, a meta-GGA": {"k_mesh": "3×3×3, through Γ", "spin": "It was run without spin.", "outcome": "Each dopant gives 2 free electrons to the host's conduction band, or 1.3×10²¹ cm⁻³.", "undoped_gap_eV": 2.659, "gap_change_eV": -0.11, "conduction_edge": {"shift_eV": -0.115, "weight_kept_percent": 97, "on_the_dopant_percent": 0.8}, "valence_edge": {"shift_eV": -0.005, "weight_kept_percent": 89, "on_the_dopant_percent": 0.0, "split_between": [{"shift_eV": -0.05, "weight_percent": 26}, {"shift_eV": 0.039, "weight_percent": 57}]}, "free_electrons": {"with_the_dopant": {"fermi_level_above_the_conduction_edge_eV": 1.099, "fermi_level_above_the_valence_edge_eV": 3.648, "absorption_edge's_rise_eV": 1.0, "optical_mass_in_electron_masses": 0.505, "unscreened_plasma_energy_eV": 1.9}, "undoped_in_a_uniform_background": {"gap_change_eV": -0.03, "fermi_level_above_the_conduction_edge_eV": 1.101, "absorption_edge's_rise_eV": 1.082, "optical_mass_in_electron_masses": 0.504, "unscreened_plasma_energy_eV": 1.9}, "undoped_with_rigid_bands": {"fermi_level_above_the_conduction_edge_eV": 1.096, "absorption_edge's_rise_eV": 1.106, "optical_mass_in_electron_masses": 0.505, "optical_mass_by_axis": {"along a": 0.496, "along b": 0.516, "along c": 0.505}, "unscreened_plasma_energy_eV": 1.9, "states_at_the_fermi_level_per_eV_cm3": 2.3e+21}, "rigid_bands'_change_with_spin_orbit_coupling": {"fermi_level's_depth_eV": 0.0, "optical_mass_percent": 0}}, "band_at_the_fermi_surface": {"slope_over_the_undoped_band's": 1.0, "with_only_the_seven_nearest_put_down_to_the_array": 1.0, "with_the_array's_own_slowing": 0.96, "weight_kept_percent": 94, "on_the_dopant_percent": 0.5, "mostly_in_its_shell": "s", "on_the_replaced_atom_when_undoped_percent": 0.3}, "scattering_potential_for_electrons_eV_ang3": 110.0, "notes": ["The dopant's effect on the Fermi level's depth is uncertain, as another method's note shows."]}, "TASK, a meta-GGA made for band gaps": {"k_mesh": "3×3×3, through Γ", "spin": "It was run without spin.", "outcome": "Each dopant gives 2 free electrons to the host's conduction band, or 1.3×10²¹ cm⁻³.", "undoped_gap_eV": 3.782, "gap_change_eV": -0.182, "conduction_edge": {"shift_eV": -0.185, "weight_kept_percent": 97, "on_the_dopant_percent": 0.8}, "valence_edge": {"shift_eV": -0.003, "weight_kept_percent": 90, "on_the_dopant_percent": 0.0, "split_between": [{"shift_eV": -0.041, "weight_percent": 26}, {"shift_eV": 0.038, "weight_percent": 57}]}, "free_electrons": {"with_the_dopant": {"fermi_level_above_the_conduction_edge_eV": 1.036, "fermi_level_above_the_valence_edge_eV": 4.636, "absorption_edge's_rise_eV": 0.862, "optical_mass_in_electron_masses": 0.51, "unscreened_plasma_energy_eV": 1.89}, "undoped_in_a_uniform_background": {"gap_change_eV": -0.094, "fermi_level_above_the_conduction_edge_eV": 1.033, "absorption_edge's_rise_eV": 0.947, "optical_mass_in_electron_masses": 0.51, "unscreened_plasma_energy_eV": 1.89}, "undoped_with_rigid_bands": {"fermi_level_above_the_conduction_edge_eV": 1.021, "absorption_edge's_rise_eV": 1.029, "optical_mass_in_electron_masses": 0.515, "optical_mass_by_axis": {"along a": 0.502, "along b": 0.531, "along c": 0.513}, "unscreened_plasma_energy_eV": 1.88, "states_at_the_fermi_level_per_eV_cm3": 2.3e+21}}, "band_at_the_fermi_surface": {"slope_over_the_undoped_band's": 1.01, "with_only_the_seven_nearest_put_down_to_the_array": 1.01, "with_the_array's_own_slowing": 0.94, "weight_kept_percent": 92, "on_the_dopant_percent": 0.5, "mostly_in_its_shell": "s", "on_the_replaced_atom_when_undoped_percent": 0.2}, "scattering_potential_for_electrons_eV_ang3": 130.0, "notes": ["The dopant's effect on the Fermi level's depth is uncertain. Against the uniform background it's +0.00 eV by the sampled k-points, but -0.04 eV by the two cells' own k-meshes, of a depth of 1.04 eV."]}, "LAK, a meta-GGA made for gaps and bonding": {"k_mesh": "3×3×3, through Γ", "spin": "It was run without spin.", "outcome": "Each dopant gives 2 free electrons to the host's conduction band, or 1.3×10²¹ cm⁻³.", "undoped_gap_eV": 2.854, "gap_change_eV": -0.103, "conduction_edge": {"shift_eV": -0.105, "weight_kept_percent": 97, "on_the_dopant_percent": 0.8}, "valence_edge": {"shift_eV": -0.002, "weight_kept_percent": 89, "on_the_dopant_percent": 0.0, "split_between": [{"shift_eV": -0.045, "weight_percent": 27}, {"shift_eV": 0.042, "weight_percent": 56}]}, "free_electrons": {"with_the_dopant": {"fermi_level_above_the_conduction_edge_eV": 1.086, "fermi_level_above_the_valence_edge_eV": 3.837, "absorption_edge's_rise_eV": 0.991, "optical_mass_in_electron_masses": 0.505, "unscreened_plasma_energy_eV": 1.9}, "undoped_in_a_uniform_background": {"gap_change_eV": -0.011, "fermi_level_above_the_conduction_edge_eV": 1.087, "absorption_edge's_rise_eV": 1.084, "optical_mass_in_electron_masses": 0.504, "unscreened_plasma_energy_eV": 1.9}, "undoped_with_rigid_bands": {"fermi_level_above_the_conduction_edge_eV": 1.084, "absorption_edge's_rise_eV": 1.092, "optical_mass_in_electron_masses": 0.505, "optical_mass_by_axis": {"along a": 0.496, "along b": 0.513, "along c": 0.505}, "unscreened_plasma_energy_eV": 1.9, "states_at_the_fermi_level_per_eV_cm3": 2.3e+21}}, "band_at_the_fermi_surface": {"slope_over_the_undoped_band's": 1.0, "with_only_the_seven_nearest_put_down_to_the_array": 1.0, "with_the_array's_own_slowing": 0.95, "weight_kept_percent": 94, "on_the_dopant_percent": 0.5, "mostly_in_its_shell": "s", "on_the_replaced_atom_when_undoped_percent": 0.3}, "scattering_potential_for_electrons_eV_ang3": 110.0, "notes": ["The dopant's effect on the Fermi level's depth is uncertain, as another method's note shows."]}, "no_result": {"HSE06": "It wasn't run in this cell."}, "agreement": "The methods agree on the number of free carriers. At the undoped lattice the gap narrows in r²SCAN, TASK and LAK. Against the rigid bands', the optical mass changes by no more than 8% in r²SCAN, TASK and LAK."}, "run_times": ["PBEsol relaxation of a doped cell in VASP, 12 runs (32 to 64 atoms): 103 to 918 s each on 8 vCPUs (AMD EPYC).", "r²SCAN relaxation of a doped cell in VASP, 8 runs (32 to 128 atoms): 843 to 4,305 s each on 32 vCPUs (AMD EPYC, Intel Xeon).", "r²SCAN relaxation of a doped cell in VASP (32 atoms): 1,899 s on 16 vCPUs (AMD EPYC).", "r²SCAN bands of the doped cell in VASP (128 atoms): 1,958 s on 32 vCPUs (AMD EPYC).", "r²SCAN bands of the undoped cell in VASP (128 atoms): 1,455 s on 32 vCPUs (AMD EPYC).", "r²SCAN bands of the undoped cell with carriers in a uniform background in VASP (128 atoms): 1,811 s on 32 vCPUs (Intel Xeon).", "TASK bands of the doped cell in VASP (128 atoms): 2,237 s on 32 vCPUs (AMD EPYC).", "TASK bands of the undoped cell in VASP (128 atoms): 2,196 s on 32 vCPUs (AMD EPYC).", "TASK bands of the undoped cell with carriers in a uniform background in VASP (128 atoms): 2,818 s on 32 vCPUs (Intel Xeon).", "LAK bands of the doped cell in VASP (128 atoms): 1,351 s on 32 vCPUs (AMD EPYC).", "LAK bands of the undoped cell in VASP (128 atoms): 1,495 s on 32 vCPUs (AMD EPYC).", "LAK bands of the undoped cell with carriers in a uniform background in VASP (128 atoms): 2,332 s on 32 vCPUs (AMD EPYC).", "r²SCAN stress of the doped cell in VASP (128 atoms): 1,830 s on 32 vCPUs (AMD EPYC).", "r²SCAN stress of the undoped cell in VASP (128 atoms): 3,729 s on 32 vCPUs (AMD EPYC)."]}